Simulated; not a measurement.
{"formula": "LaSn2Sb2", "space_group": "Cmcm", "property": "Bader charges", "method": {"name": "r²SCAN+rVV10, with Bader's analysis of the density", "program": "our DFT code", "known_error": "In our tests on over 100 crystals, our DFT code's and VASP's mean charges of an element differed by 0.01 e in the median, and by about 0.3 e at most, in perchlorates, where our DFT code's match a calculation with all the electrons."}, "notes": ["Sites are numbered by element in the order of the structure's list, and are given only where an element's atoms differ by 0.05 e or more.", "A Bader charge is not an oxidation state: in a salt it's usually smaller, and in an alloy it also counts how the atoms share the space.", "Our own script averages the atoms' charges, and gives any maximum of the density on a bond between two like atoms of a non-metal or metalloid to those atoms.", "Electrons between the atoms, as in an electride, count as an atom's unless the density has a maximum there.", "The values leave out spin–orbit coupling."], "values": {"mean_charges_e": {"La": 1.49, "Sn": 0.05, "Sb": -0.8}, "charges_of_unlike_sites_e": {"Sb1": -1.02, "Sb2": -0.57}, "mean_basin_volumes_Å3": {"La": 23.5, "Sn": 28.6, "Sb": 33.6}}, "structure": {"cell": {"a": 4.301, "b": 30.576, "c": 4.493}, "sites": [["La", "4c", 0, 0.1659, 0.25], ["Sn", "4c", 0, 0.5343, 0.25], ["Sn", "4c", 0, 0.939, 0.25], ["Sb", "4c", 0, 0.3662, 0.25], ["Sb", "4c", 0, 0.7506, 0.25]], "relaxed_in": "r²SCAN+rVV10", "starting_structure": "a calculated one from the Alexandria database"}, "ground_state": {"method": "r²SCAN+rVV10", "program": "our DFT code", "energy_above_hull_meV_per_atom": 87, "magnetic_order": "none"}, "run_times": {"this_property": ["Our DFT code, r²SCAN+rVV10 single point with Bader charges (10 atoms, 495 k-points): 19 s on 16 vCPUs (AMD EPYC)."]}}